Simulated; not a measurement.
{"title": "Solution and diffusion of Cl in amorphous Ta₃₆Si₁₄N₅₀", "host": "amorphous Ta₃₆Si₁₄N₅₀", "guest": "Cl", "method": "Plane-wave PAW DFT in VASP 6.6.1, as means over periodic cells of 100 to 120 atoms that learned potentials quenched. The learned potential PET-MAD-S 1.6 mapped the guest's sites and hops. r²SCAN chose among them, and relaxed the lowest site and the highest saddle. PBEsol and RPBE are single points on those structures, scaled to their own volumes of the host, and may themselves prefer others. The searches, relaxations and vibrations used 400 eV, the k-point (¼, ¼, ¼), Gaussian smearing of 0.15 eV and, for most elements, cheaper PAW files. The final single points used 500 eV, a shifted 2×2×2 mesh and smearing of 0.1 eV, extrapolated to none, with the files N_GW_new, Si, Cl_h, Ta_pv. Atoms were moved without spin. r²SCAN's final run was repeated from starting moments for the glass alone, and for another structure if that or a rough test of its own gained over 0.01 eV. The lower counts, and the other methods have no spin. r²SCAN favours moments, so a few μB in a cell needn't mean that the real glass is magnetic. The potential's own forces on the glass alone were subtracted from it, and we added weak springs against the glass's rearrangements, which it puts too low. Sites and tops were ranked by DFT's single points, less the potential's estimate of their further relaxation, and it also chose the steps of DFT's relaxations. The highest saddle was converged on DFT's forces, has a negative curvature along its mode, and was relaxed to both sides. The energies of the other sites and tops are r²SCAN's single points at structures that the potential relaxed, and so are too high, and can lie over the converged saddle. The chain's neighbours and jumps are all the potential's, and its sample of places is spread evenly over the potential's ranking.", "lab_check": "This sort of case hasn't been checked against measurements. For H in metallic glasses, the same calculation mostly gave barriers that were too high, by 30 to 80%, and too low a D.", "known_errors": "Six cells with H, O or F were repeated in r²SCAN in four ways: on a 3×3×3 mesh, at 600 eV with more exact PAW files, relaxed on the final settings, and in a second program (our DFT code). The activation energy of diffusion moved by at most 0.08 eV or 6%, and the solution energy by at most 0.03 eV or 14% for H, and 0.11 eV or 3% for O and F. The search can err by more. A harder map, from another seed, changed neither energy in three cells with H. In six with O or F it left the solution energy alone, and changed the activation energy by −7 to +3%, or once by −13% through a fall of the glass's own. In three with Cl it moved the solution energy by −0.9 to +0.2 eV (up to 70%), and the activation energy by −8 to +39%. Relaxing four more sites in DFT gave a lower total energy in 2 of 12 cells with O or F, by 8 and 24% of the activation energy, perhaps through falls of the glass's own. No other guest had these tests. They came before a further search, with the guest in each host atom's place, which a cell names if it had it. Between the cells of one glass, the activation energy of diffusion has a standard deviation of about 15%. The solution energy's is 0.06 eV for H in alloys and 0.2 eV in nitrides and carbides (of a typical 0.4 eV), 0.2 to 0.3 eV for N, O and F (about 10%), 0.3 to 0.4 eV for B, C and Cl (35 to 50%), and 0.2, 0.45 and 0.7 eV for He, S and Ar (about 20%). Br's is 0.7 eV, as large as its typical value. A smaller difference between two hosts may be chance.", "the_host": {"cells": "3 periodic cells with no surface, chosen from four or five for a low energy and no strong Bragg peak, though so small a cell can be partly ordered or demixed. Learned potentials quenched them from the melt (NEP89, under 1 GPa, at about 500 K/ps; PET-MAD-S 1.6 at about 200 K/ps), with springs to keep hot anions from pairing. The learned PET-MAD-S 1.6 annealed each briefly and kept whichever of 320 or more local disturbances, swaps of unlike atoms among them, lowered it, and r²SCAN relaxed it to about zero stress, in our DFT code, which also gave its density and modulus. Such a glass can still settle further, and a deposited film can be more porous, less pure or crystalline.", "atoms_in_a_cell": {"N": 56, "Si": 16, "Ta": 40}, "density_g_cm3": 10.23, "rough_bulk_modulus_GPa": 190.0, "N_within_2.2_Å_of_a_Si_by_cell": [2.3, 2.4, 2.4]}, "definitions": "The guest is one added, neutral atom in a cell of fixed size. No atom is taken out, so a slow reaction with the film could end lower. Its solution energy is that of the lowest site found, over the glass and one atom's share of Cl₂ gas, in the same method. The activation energy of permeation is that of the highest saddle on the lowest chain of hops found that repeats without end, in whichever direction is easiest, from the same zero, and can be negative. That of diffusion is the difference of the two. Both are for a dilute guest that has found the lowest site, with no pores, surfaces or other guests, and none of the three includes vibrations. A chain restores the glass once in each period, so any easier way that leaves it changed, as by trading places with its atoms, is missed. Sites at which the potential shows that the glass has had a fall of its own aren't used. Where DFT still finds that the glass's moves at the site or the saddle lower it without the guest, that energy counts from the lower glass. The guest's own damage can hide such a fall, and none is taken out of the total energies of the chain and the other places. Vibrations are the guest's own, harmonic, with the host held, and at the saddle the two highest count. All three can be real there, since the unstable mode also moves the host. A zero-point term is to be added to its energy. D can be off by several orders of magnitude, and by most when cold. It's the chain's mean squared jump times the quantum harmonic rate from the lowest site over the highest saddle, with no tunnelling, no other sites filled and no other saddles. Its mean over the cells is geometric. A partial volume comes from the rise in pressure and the host's rough bulk modulus, and so does the estimated change at a relaxed volume, which isn't included in any value. Neighbours are at most 15% farther than the nearest atom, or 28% once each distance is divided by the sum of the two covalent radii. atoms_near gives the x, y and z from the guest, in Å, of the atoms within 3.4 Å. Charges are Bader's.", "means_over_the_cells": {"solution_energy_eV": {"r²SCAN": -0.93, "PBEsol": -1.09, "RPBE": -0.33}, "activation_energy_of_permeation_eV": {"r²SCAN": 3.84, "PBEsol": 3.57, "RPBE": 4.04}, "activation_energy_of_diffusion_eV": {"r²SCAN": 4.37, "PBEsol": 4.22, "RPBE": 3.94}, "zero-point_terms_eV": {"r²SCAN": {"solution_energy": 0.03, "activation_energy_of_permeation": 0.03, "activation_energy_of_diffusion": 0.01}}, "log10_of_D_in_m²_per_s": {"25 °C": {"r²SCAN": -81.0, "PBEsol": -78.5, "RPBE": -73.6, "spread": 7.4}, "100 °C": {"r²SCAN": -66.1, "PBEsol": -64.1, "RPBE": -60.2, "spread": 5.9}, "400 °C": {"r²SCAN": -39.8, "PBEsol": -38.7, "RPBE": -36.5, "spread": 3.3}}, "log10_of_the_ideal_gas's_pressure_in_bar_that_half_fills_the_lowest_site": {"25 °C": {"r²SCAN": -21.6, "PBEsol": -27.0, "RPBE": -1.2, "spread": 25.7}, "100 °C": {"r²SCAN": -15.4, "PBEsol": -19.7, "RPBE": 0.8, "spread": 20.6}, "400 °C": {"r²SCAN": -4.6, "PBEsol": -7.0, "RPBE": 4.4, "spread": 11.4}}}, "methods_agree_on_the_sign_of": {"solution_energy": true, "activation_energy_of_permeation": true}, "methods'_spread_as_a_%_of_the_activation_energy_of_diffusion": 10, "by_cell": {"cell 1": {"search": "On the potential, 220 starts, 100 shakes of the lower sites and 480 rough paths gave sites at 74 places over 1 Å apart, and 22 saddles. No saddles were found to join 11 of the paths that were refined, which count by their highest points. In its further search for the lowest site, 1451 starts had the guest in a host atom's place, and that atom in a hole beside it.", "solution_energy_eV": {"r²SCAN": -0.77, "PBEsol": -0.94, "RPBE": -0.15}, "activation_energy_of_permeation_eV": {"PBEsol": 3.67, "RPBE": 3.97}, "activation_energy_of_diffusion_eV": {"r²SCAN": 4.51, "PBEsol": 4.6, "RPBE": 4.12}, "r²SCAN": {"lowest_site": {"neighbours_Å": "Ta 2.62, Ta 2.82, Si 2.86, N 2.87, N 2.89, N 2.90, Ta 2.95, Ta 2.97, Ta 3.25", "charge_e": -0.73, "cell's_moment_μB": {"with_the_guest": 0.0, "glass_alone": 0.0}, "wavenumbers_per_cm": "158, 192, 231", "partial_volume_Å³": 0.7, "estimated_change_at_a_relaxed_volume_eV": -0.01, "host's_largest_move_Å": "Si 1.96", "without_the_guest": "the glass relaxes to another state, at +0.93 eV on the searches' settings", "atoms_near": "Ta -2.24 -0.25 -1.34; Ta 0.52 1.09 -2.54; Si -2.47 -0.68 1.28; N 1.47 -0.88 -2.30; N 1.70 -0.26 2.32; N -1.27 1.91 -1.77; Ta 0.87 1.63 2.30; Ta -0.20 -2.01 -2.18; N 3.06 -0.97 0.15; Ta 0.63 -1.87 2.58; N -0.14 3.07 1.22; N -1.05 -0.34 -3.14"}, "highest_saddle": {"neighbours_Å": "Ta 2.25, N 2.30, Ta 2.31, Ta 2.45, N 2.53, Ta 2.79", "charge_e": -0.69, "cell's_moment_μB": {"with_the_guest": 0.0, "glass_alone": 0.0}, "wavenumbers_per_cm": "115, 406, 482", "partial_volume_Å³": 25.9, "estimated_change_at_a_relaxed_volume_eV": -0.47, "host's_largest_move_Å": "N 1.17", "without_the_guest": "the glass relaxes back", "atoms_near": "Ta 1.64 0.92 1.24; N -0.88 -1.50 -1.51; Ta 0.95 -0.31 -2.08; Ta -2.41 -0.25 -0.33; N -1.93 1.49 0.72; N 2.57 0.24 -0.77; Ta -1.11 0.77 2.44; N -2.14 -0.99 1.62; Si 0.71 -1.14 2.58; N 0.82 1.76 -2.32"}, "total_energies_over_the_lowest_site's_on_the_searches'_settings_eV": {"an_even_sample_of_the_places": [["3 N, 1 Si, 4 Ta", 0.95], ["2 N, 4 Ta", 1.8], ["1 N, 5 Ta", 1.45], ["2 Si, 5 Ta", 2.62], ["4 N, 1 Si, 7 Ta", 2.79], ["2 N, 2 Si, 3 Ta", 3.81], ["2 N, 2 Si, 4 Ta", 4.12], ["1 N, 1 Si, 3 Ta", 5.15], ["4 N, 4 Ta", 5.06], ["1 N, 1 Si, 3 Ta", 5.24]], "one_period_of_the_chain": [{"from": "2 N, 1 Si, 4 Ta", "site_eV": 2.74, "jump_Å": 3.5, "through": "2 N, 4 Ta", "converged_saddle_eV": 4.62}, {"from": "3 N, 4 Ta", "site_eV": 3.72, "jump_Å": 0.5, "through": "2 N, 4 Ta", "top_eV": 3.81}, {"from": "4 N, 5 Ta", "site_eV": 3.76, "jump_Å": 3.0, "through": "3 N, 5 Ta", "top_eV": 4.25}, {"from": "3 N, 1 Si, 2 Ta", "site_eV": 1.34, "jump_Å": 1.0, "through": "6 N, 1 Si, 4 Ta", "top_eV": 1.88}, {"from": "5 N, 1 Si, 3 Ta", "site_eV": 1.59, "jump_Å": 3.7, "through": "2 N, 1 Si, 3 Ta", "top_eV": 3.81}, {"from": "1 N, 2 Si, 3 Ta", "site_eV": 1.94, "jump_Å": 3.7, "through": "2 N, 1 Si, 4 Ta", "top_eV": 4.74}, {"from": "4 N, 5 Ta", "site_eV": 1.81, "jump_Å": 1.6, "through": "3 N, 1 Si, 4 Ta", "top_eV": 2.63}]}}}, "cell 2": {"search": "On the potential, 220 starts, 100 shakes of the lower sites and 680 rough paths gave sites at 100 places over 1 Å apart, and 50 saddles. No saddles were found to join 16 of the paths that were refined, which count by their highest points. Of its 196 minima, 9 weren't used, as the glass there had made a move that, on the potential, also lowers it without the guest. In its further search for the lowest site, 1438 starts had the guest in a host atom's place, and that atom in a hole beside it.", "solution_energy_eV": {"r²SCAN": -0.3, "PBEsol": -0.36, "RPBE": 0.35}, "activation_energy_of_permeation_eV": {"r²SCAN": 3.94, "PBEsol": 3.48, "RPBE": 4.1}, "activation_energy_of_diffusion_eV": {"r²SCAN": 4.24, "PBEsol": 3.84, "RPBE": 3.75}, "r²SCAN": {"lowest_site": {"neighbours_Å": "Ta 2.49, Si 2.63, N 2.67, N 2.73, N 2.74, N 2.78, Ta 2.79, N 2.83, Ta 2.84, N 2.84", "charge_e": -0.67, "cell's_moment_μB": {"with_the_guest": 0.0, "glass_alone": 0.0}, "wavenumbers_per_cm": "217, 269, 324", "partial_volume_Å³": 10.8, "estimated_change_at_a_relaxed_volume_eV": -0.09, "host's_largest_move_Å": "Ta 0.81", "without_the_guest": "the glass relaxes to another state, at -0.67 eV on the searches' settings", "atoms_near": "Ta 1.15 1.14 -1.89; Si 1.25 -1.75 -1.52; N -1.76 -1.30 1.54; N 1.35 -0.24 2.36; N -0.23 2.62 -0.78; N 2.63 0.88 -0.09; Ta -2.01 1.43 -1.29; N -0.43 -2.20 -1.73; Ta -1.92 -2.08 -0.21; N -0.65 0.56 -2.70; N -2.32 1.81 0.70; Si -0.89 2.75 0.94; N -2.56 -0.59 -1.60; Ta -0.24 -1.58 2.76; Si -1.29 -1.04 -2.76; Si 3.12 -0.52 -0.95"}, "highest_saddle": {"neighbours_Å": "Si 2.12, N 2.29, Ta 2.45, Ta 2.85, Ta 3.09", "charge_e": -0.76, "cell's_moment_μB": {"with_the_guest": 0.64, "glass_alone": 0.0}, "wavenumbers_per_cm": "165, 343, 418", "partial_volume_Å³": 19.1, "estimated_change_at_a_relaxed_volume_eV": -0.23, "host's_largest_move_Å": "N 1.12", "without_the_guest": "the glass relaxes to another state, at -0.00 eV on the searches' settings", "atoms_near": "Si -1.06 -0.92 1.59; N 0.79 0.90 -1.95; Ta -1.30 2.08 0.06; N 0.66 -1.66 1.71; N -2.36 0.16 0.88; Si 1.18 -0.76 -2.45; N 0.86 1.90 1.93; Ta 1.88 -2.15 0.01; N -2.14 -1.19 -1.82; N -1.94 1.42 -1.90; Ta 1.52 0.01 2.69; N -0.64 -0.11 3.07; N 2.83 -0.75 -1.38; Ta 2.61 1.32 -1.55; Ta -0.56 -2.63 -2.04"}, "total_energies_over_the_lowest_site's_on_the_searches'_settings_eV": {"an_even_sample_of_the_places": [["1 N, 2 Si, 2 Ta", 1.88], ["2 N, 4 Ta", 2.71], ["3 N, 5 Ta", 2.34], ["1 N, 1 Si, 3 Ta", 3.69], ["3 N, 3 Ta", 4.19], ["4 N, 4 Ta", 4.4], ["4 N, 1 Si, 4 Ta", 4.57], ["3 N, 1 Si, 3 Ta", 4.51], ["1 N, 3 Ta", 5.63], ["1 N, 2 Ta", 7.88]], "one_period_of_the_chain": [{"from": "2 N, 2 Si, 3 Ta", "site_eV": 4.7, "jump_Å": 2.0, "through": "2 N, 1 Si, 4 Ta", "converged_saddle_eV": 4.92}, {"from": "3 N, 4 Ta", "site_eV": 4.17, "jump_Å": 0.5, "saddle": "none on the potential"}, {"from": "4 N, 3 Ta", "site_eV": 3.73, "jump_Å": 2.8, "through": "4 N, 3 Ta", "top_eV": 5.38}, {"from": "5 N, 3 Ta", "site_eV": 5.39, "jump_Å": 0.4, "through": "5 N, 3 Ta", "converged_saddle_eV": 4.35}, {"from": "4 N, 4 Ta", "site_eV": 4.49, "jump_Å": 0.7, "through": "5 N, 3 Ta", "top_eV": 4.44}, {"from": "4 N, 4 Ta", "site_eV": 4.29, "jump_Å": 1.9, "through": "5 N, 3 Ta", "top_eV": 4.24}, {"from": "3 N, 1 Si, 4 Ta", "site_eV": 2.34, "jump_Å": 0.1, "through": "3 N, 1 Si, 4 Ta", "top_eV": 2.33}, {"from": "4 N, 1 Si, 4 Ta", "site_eV": 2.26, "jump_Å": 1.7, "through": "2 N, 4 Ta", "top_eV": 3.41}, {"from": "2 N, 4 Ta", "site_eV": 3.44, "jump_Å": 2.4, "through": "5 N, 4 Ta", "top_eV": 4.64}, {"from": "4 N, 1 Si, 3 Ta", "site_eV": 2.68, "jump_Å": 1.7, "through": "4 N, 3 Ta", "rough_path's_top_eV": 3.78}, {"from": "2 N, 4 Ta", "site_eV": 2.02, "jump_Å": 0.9, "through": "4 N, 1 Si, 4 Ta", "top_eV": 3.03}, {"from": "3 N, 1 Si, 3 Ta", "site_eV": 1.96, "jump_Å": 0.1, "through": "3 N, 1 Si, 3 Ta", "top_eV": 3.91}, {"from": "3 N, 1 Si, 3 Ta", "site_eV": 3.11, "jump_Å": 1.6, "through": "1 N, 1 Si, 3 Ta", "top_eV": 4.91}]}}}, "cell 3": {"search": "On the potential, 220 starts, 100 shakes of the lower sites and 541 rough paths gave sites at 89 places over 1 Å apart, and 48 saddles. No saddles were found to join 18 of the paths that were refined, which count by their highest points. In its further search for the lowest site, 1439 starts had the guest in a host atom's place, and that atom in a hole beside it.", "solution_energy_eV": {"r²SCAN": -1.72, "PBEsol": -1.98, "RPBE": -1.2}, "no_activation_energy": "DFT converged no saddle at the highest top of the lowest chain. r²SCAN's single point at the potential's structure for that top lies 5.7 eV over the lowest site, in total energy on the searches' settings.", "r²SCAN": {"lowest_site": {"neighbours_Å": "Ta 2.52, Ta 2.54, Ta 2.75, N 2.84, Ta 2.86, N 2.87, N 2.88", "charge_e": -0.71, "cell's_moment_μB": {"with_the_guest": 0.0, "glass_alone": 0.0}, "wavenumbers_per_cm": "213, 244, 303", "partial_volume_Å³": 18.0, "estimated_change_at_a_relaxed_volume_eV": -0.2, "host's_largest_move_Å": "N 2.55", "without_the_guest": "the glass relaxes to another state, at -0.21 eV on the searches' settings", "atoms_near": "Ta -0.15 2.14 -1.32; Ta -2.16 -0.39 -1.27; Ta 1.88 -1.52 1.32; N 0.95 -0.52 2.62; Ta 1.16 -1.19 -2.33; N -2.21 1.70 -0.69; N 0.91 0.91 -2.57; N -0.83 -1.30 -2.49; N 2.48 -1.45 -0.70; N -1.73 -1.67 1.81; Si -1.71 -2.51 0.28; N -1.61 1.13 2.48; Si -0.36 0.29 3.34"}, "total_energies_over_the_lowest_site's_on_the_searches'_settings_eV": {"an_even_sample_of_the_places": [["1 N, 1 Si, 4 Ta", 2.02], ["5 N, 5 Ta", 2.63], ["2 N, 4 Ta", 3.47], ["2 N, 1 Si, 5 Ta", 4.56], ["3 N, 3 Ta", 2.89], ["4 N, 1 Si, 4 Ta", 4.86], ["4 N, 5 Ta", 3.82], ["4 N, 1 Si, 5 Ta", 6.05], ["1 N, 1 Si, 7 Ta", 5.92], ["3 N, 1 Si, 3 Ta", 7.64]]}}}}, "doubts": ["Some of these results are doubtful; see the notes after them."], "notes_on_the_results": {"doubts": ["In cell 1, at the lowest site one of the host's Si atoms has moved 2.0 Å, to another place. The search can miss lower sites of that sort, and the way to this one wasn't calculated.", "In cell 2, some or all of the glass's moves at the lowest site lead, without the guest, to a state 0.70 eV lower in r²SCAN. That energy counts from the lower glass, and the values that rest on it are unsure by as much.", "In cell 3, at the lowest site one of the host's N atoms has moved 2.6 Å, to another place. The search can miss lower sites of that sort, and the way to this one wasn't calculated.", "The mean activation energies are over only 2 of the 3 cells."]}, "run_times": ["r²SCAN relaxation of the glass alone, in VASP, 3 runs (112 atoms): 391 to 497 s each on 16 vCPUs (AMD EPYC).", "a map of the guest's sites and hops on the learned potential PET-MAD-S 1.6, 3 runs (113 atoms): 5,373 to 11,229 s each on 32 vCPUs (AMD EPYC).", "r²SCAN single points, relaxations and vibrations at the guest's sites, in VASP, 5 runs (113 atoms): 368 to 2,527 s each on 32 vCPUs (AMD EPYC, Intel Xeon).", "final r²SCAN single point without spin, in VASP, 12 runs (112 to 113 atoms): 502 to 1,321 s each on 32 vCPUs (AMD EPYC, Intel Xeon).", "final r²SCAN single point with spin, in VASP, 5 runs (112 to 113 atoms): 1,306 to 1,982 s each on 32 vCPUs (AMD EPYC, Intel Xeon).", "r²SCAN single points with and without spin, in VASP, 9 runs (112 to 113 atoms): 402 to 632 s each on 16 vCPUs (AMD EPYC, Intel Xeon).", "final PBEsol single point without spin, in VASP, 12 runs (112 to 113 atoms): 253 to 422 s each on 32 vCPUs (AMD EPYC, Intel Xeon).", "final RPBE single point without spin, in VASP, 12 runs (112 to 113 atoms): 288 to 476 s each on 32 vCPUs (AMD EPYC, Intel Xeon).", "r²SCAN relaxation of the glass with its guest taken out, in VASP, 18 runs (112 atoms): 564 to 1,539 s each on 16 vCPUs (AMD EPYC, Intel Xeon).", "r²SCAN single points, saddles and vibrations along the guest's chains of hops, in VASP, 3 runs (113 atoms): 4,711 to 13,876 s each on 32 vCPUs (AMD EPYC, Intel Xeon).", "the guest in the host's atoms' places, on the learned potential PET-MAD-S 1.6, 3 runs (113 atoms): 2,129 to 2,970 s each on 32 vCPUs (AMD EPYC, Intel Xeon).", "r²SCAN single points of the guest's gas or crystal, in VASP (2 atoms): 239 s on 16 vCPUs (AMD EPYC).", "PBEsol single points of the guest's gas or crystal, in VASP (2 atoms): 205 s on 16 vCPUs (AMD EPYC).", "RPBE single points of the guest's gas or crystal, in VASP (2 atoms): 205 s on 16 vCPUs (AMD EPYC)."]}